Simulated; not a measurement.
{"formula": "Y2PtZn16", "space_group": "R3m", "property": "electric field gradients and quadrupole couplings", "method": {"name": "r²SCAN", "program": "dft", "known_error": "These runs use's own PAW data, which differ from the ground state's."}, "notes": ["The gradients are for atoms at rest. Vzz is the tensor's principal value of largest size. A coupling is the size of eQVzz/h, for the isotope's tabulated quadrupole moment Q (Stone, IAEA, INDC(NDS)-0833, 2021). A site's number counts its element's sites in the structure's order.", "Spin–orbit coupling is left out, which can move the gradients at and beside Pt. In our tests it moved some heavy elements' by next to nothing, and Bi's in Bi₂Se₃ by over half.", "We haven't compared a gradient at Pt with measurement, so the known error doesn't cover it."], "caution": "Some of these results are doubtful; see the notes after them.", "structure": {"cell": {"a": 8.851, "c": 12.999}, "sites": [["Y", "3a", 0, 0, 0], ["Y", "3a", 0, 0, 0.3284], ["Pt", "3a", 0, 0, 0.5619], ["Zn", "3a", 0, 0, 0.7639], ["Zn", "9b", 0.1639, 0.8361, 0.1486], ["Zn", "9b", 0.1656, 0.8344, 0.4947], ["Zn", "9b", 0.1714, 0.8286, 0.8432], ["Zn", "18c", 0.0419, 0.3748, 0.3276]], "relaxed_in": "r²SCAN", "starting_structure": "a calculated one from the Alexandria database"}, "values": {"sites": {"Y1": {"Vzz_1e21_V_per_m2": null}, "Y2": {"Vzz_1e21_V_per_m2": -2.46, "asymmetry": 0.0}, "Pt": {"Vzz_1e21_V_per_m2": -4.81, "asymmetry": 0.0, "Vzz_axis": "along c (towards a neighbouring Zn)"}, "Zn1": {"Vzz_1e21_V_per_m2": -4.35, "asymmetry": 0.0, "isotope": "67Zn", "quadrupole_coupling_size_MHz": 12.8, "highest_NQR_line_MHz": 3.85}, "Zn2": {"Vzz_1e21_V_per_m2": 2.06, "asymmetry": 0.8, "isotope": "67Zn", "quadrupole_coupling_size_MHz": 6.08, "highest_NQR_line_MHz": 1.66}, "Zn3": {"Vzz_1e21_V_per_m2": 1.79, "asymmetry": 0.6, "isotope": "67Zn", "quadrupole_coupling_size_MHz": 5.27, "highest_NQR_line_MHz": 1.49}, "Zn4": {"Vzz_1e21_V_per_m2": -1.68, "asymmetry": 0.7, "isotope": "67Zn", "quadrupole_coupling_size_MHz": 4.95, "highest_NQR_line_MHz": 1.38}, "Zn5": {"Vzz_1e21_V_per_m2": -2.74, "asymmetry": 0.66, "isotope": "67Zn", "quadrupole_coupling_size_MHz": 8.1, "highest_NQR_line_MHz": 2.27}}}, "ground_state": {"method": "r²SCAN", "program": "dft", "energy_above_hull_meV_per_atom": 6, "magnetic_order": "none"}, "notes_on_the_results": {"notes": ["In 10²¹ V/m², Vzz comes out as +0.06 (asymmetry 0.00) at Y1. That isn't given as a value, since it changes much with the k-points.", "By Löwdin's projections in the DFT code, Pt's d orbitals hold 9.34 electrons, and dxy + dx²−y² − (dxz + dyz)/2 − dz² is +0.01, with z along the axis of Vzz. These counts move charge from anions to cations, so they compare only between sites with like neighbours, and to about 0.03 electron. A positive imbalance makes Vzz more positive, but uneven p orbitals, which aren't counted, often outweigh it.", "The gradient at Pt is what is left of large parts that cancel.", "At Y2, Zn1, Zn2, Zn3, Zn4 and Zn5, a coarser mesh of k-points may change the gradient by up to a quarter, or by 0.04 × 10²¹ V/m² where it is small."]}, "run_times": {"this_property": ["r²SCAN single point with electric field gradients (19 atoms, 704 k-points): 65 s on 4 vCPUs (Intel Xeon).", "r²SCAN single point with electric field gradients on a coarser k-mesh as a check (19 atoms, 400 k-points): 1.7 min on 4 vCPUs (Intel Xeon).", "r²SCAN single point (19 atoms, 400 k-points): 49 s on 16 vCPUs (Intel Xeon).", "Together these used 24 vCPU-minutes."]}}